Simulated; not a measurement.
{"formula": "Li4Ge9O20", "space_group": "C2", "property": "effective masses", "method": {"name": "r²SCAN without spin–orbit coupling or phonons, as the bare bands' conductivity masses, averaged over each edge's carriers at 300 K", "program": "The DFT code and BoltzTraP2 26.3.1", "known_error": "We have no test on bands as narrow as its holes', whose masses depend strongly on the functional, and whose real carriers often hop as small polarons, while in our tests the electrons' masses of 12 semiconductors were 8% off HSE06's."}, "notes": ["A carrier's mass is the harmonic mean over directions.", "The distance to the next band is the least at one k-point, among the states within 0.1 eV of the edge.", "Coordinates of k are in the reciprocal axes of the conventional cell.", "The remaining notes are on the crystal's structure and ground state.", "The gap in r²SCAN is typically 20 to 30% too narrow, by our tests."], "structure": {"cell": {"a": 12.392, "b": 7.943, "c": 7.509, "beta": 90.58}, "sites": [["Li", "2a", 0, 0, 0], ["Li", "2a", 0, 0.3835, 0], ["Li", "4c", 0.1944, 0.7973, 0.6237], ["Ge", "2b", 0, 0.4357, 0.5], ["Ge", "4c", 0.0957, 0.0872, 0.3312], ["Ge", "4c", 0.0989, 0.6861, 0.24], ["Ge", "4c", 0.1525, 0.1644, 0.707], ["Ge", "4c", 0.2368, 0.5103, 0.9516], ["O", "4c", 0.0077, 0.1995, 0.7838], ["O", "4c", 0.0144, 0.5761, 0.6797], ["O", "4c", 0.0677, 0.8959, 0.2002], ["O", "4c", 0.1114, 0.9967, 0.5435], ["O", "4c", 0.1127, 0.5862, 0.0327], ["O", "4c", 0.1169, 0.3077, 0.4958], ["O", "4c", 0.1727, 0.9882, 0.8698], ["O", "4c", 0.1968, 0.3129, 0.8795], ["O", "4c", 0.2063, 0.6624, 0.3886], ["O", "4c", 0.221, 0.1379, 0.2282]], "relaxed_in": "r²SCAN", "starting_structure": "a calculated one from the Materials Project"}, "values": {"electron_mass_mₑ": 0.41, "electron_masses_by_direction_mₑ": {"at 17° from [10−1]": 0.38, "at 11° from [101]": 0.41, "along b": 0.42}, "electron_density_of_states_mass_mₑ": 0.4, "effective_density_of_conduction_states_at_300_K_per_cm3": 6.3e+18, "conduction_bottom_at": "Γ", "distance_to_the_next_conduction_band_eV": 2.32, "hole_mass_mₑ": 8.2, "hole_masses_by_direction_mₑ": {"along b": 4.0, "at 4° from a": 14, "at 4° from the normal to the ab plane": 24}, "hole_density_of_states_mass_mₑ": 8.8, "effective_density_of_valence_states_at_300_K_per_cm3": 6.6e+20, "valence_top_at": "zone-boundary point k = (0, 0, 0.5)", "distance_to_the_next_valence_band_eV": 0.07}, "ground_state": {"method": "r²SCAN", "program": "dft", "energy_above_hull_meV_per_atom": 32, "magnetic_order": "none"}, "run_times": {"this_property": ["r²SCAN single point with band energies, 6 runs (33 atoms, 3×3×3 k-mesh): from 20 s (bands at 46 k-points) to 3.2 min (bands at 320 k-points) on 16 vCPUs (AMD EPYC), summing to 7.7 min.", "r²SCAN single point with band energies (33 atoms, 3×3×3 k-mesh, bands at 1 k-point): 24 s on 4 vCPUs (AMD EPYC).", "BoltzTraP2, band interpolation and Boltzmann transport (33 atoms, 8 bands, 495 irreducible k-points): 18 s on 4 vCPUs (AMD EPYC).", "Together these used 2.1 vCPU-hours."]}}